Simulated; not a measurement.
{"formula": "Y4Ni2C5", "space_group": "Pmm2", "property": "plasma frequency and Fermi velocity", "method": {"name": "r²SCAN", "program": "The DFT code and BoltzTraP2 26.3.1", "known_error": "In our tests on 28 metals, its plasma frequencies missed the measured ones by 13% in the median and were mostly too high, most of all in the magnets Fe and FeSn, at 1.7 and 2.6 times the measured."}, "notes": ["BoltzTraP2 interpolated the bands from 600 irreducible k-points. The sums over the Fermi surface are at 300 K, without spin–orbit coupling. The plasma frequency is Drude's, unscreened. All electrons are taken to have one mean free path λ, which isn't calculated. Correlations that make electrons heavier are left out."], "values": {"plasma_frequency_eV": 2.51, "rms_fermi_velocity_1e5_m_per_s": 3.8, "resistivity_times_mean_free_path_1e-16_ohm_m2": 31.0, "lowest_plasma_frequency_eV": 0.88, "highest_plasma_frequency_eV": 3.88, "resistivity_times_mean_free_path_along_best_axis_1e-16_ohm_m2": 13.4, "resistivity_times_mean_free_path_along_worst_axis_1e-16_ohm_m2": 234}, "structure": {"cell": {"a": 3.647, "b": 11.623, "c": 3.682}, "sites": [["Y", "1a", 0, 0, 0], ["Y", "1d", 0.5, 0.5, 0.2069], ["Y", "2g", 0, 0.2955, 0.7036], ["Ni", "2h", 0.5, 0.1161, 0.509], ["C", "1b", 0, 0.5, 0.7117], ["C", "2h", 0.5, 0.1663, 0.0107], ["C", "2h", 0.5, 0.2679, 0.2074]], "relaxed_in": "r²SCAN", "starting_structure": "a calculated one, made by putting other elements into a structure from the Materials Project or the Crystallography Open Database and relaxing it with the learned potential PET-OMat"}, "ground_state": {"method": "r²SCAN", "program": "dft", "energy_above_hull_meV_per_atom": 0, "magnetic_order": "none"}, "notes_on_the_results": {"notes": ["The plasma frequency is 3.88 eV along a, 1.75 along c and 0.88 along b, with a root mean square of 2.51. On their own k-mesh, these sums have 0.24 states per eV and atom at the Fermi level.", "The resistivity times λ is 13.4 × 10⁻¹⁶ Ω m² along a, 55.5 along c and 234 along b, with a harmonic mean of 31.0."]}, "run_times": {"this_property": ["r²SCAN single point with band energies, 5 runs (11 atoms, 324 k-points): from 10 s (bands at 100 k-points) to 28 s (bands at 600 k-points) on 16 vCPUs (AMD EPYC), summing to 99 s.", "BoltzTraP2, band interpolation and Boltzmann transport, 3 runs (11 atoms, 6 bands): from 3 s (231 irreducible k-points) to 4 s (600 irreducible k-points) on 4 vCPUs (Intel Xeon), summing to 11 s.", "Together these used 27 vCPU-minutes."]}}